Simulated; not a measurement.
{"series": "on hydroxylated α-Al₂O₃(0001), with 15.3 bridging OH per nm²: first AlMe₂(OiPr) monomer binds at O–H and loses Me as CH₄; and in this step the radical O takes a hydrogen from the grafted group's L", "what_changes": "which ligand L reacts", "about": "These values are gathered from the members' own records, and the series may have further members that aren't given here. A pair of members is compared in the methods that have both. The methods disagree on it if two put it in opposite orders, each by more than any stated margin, and it's otherwise too close to tell if one is within that margin. Signs are counted likewise. A percentage is null where the mean size is within the margin. Agreement between methods doesn't show that they're right.", "quantities": [{"quantity": "the reaction energy, in eV", "methods_and_checks": ["Plane-wave PAW DFT on slabs in VASP 6.6.1, with no zero-point terms. A learned potential proposed the structures, r²SCAN+rVV10 converged them, and any other method is a single point on those. This sort of step hasn't been checked against measurements. Where 17 of our saddles' energies from the gas were set against experiments, mostly for small molecules on silicon and metals, r²SCAN+rVV10 was off by 0.38 eV on average (70% of their mean size), and too low in 16. On the same structures the error was 0.30 eV (55%) in rev-vdW-DF2, 0.28 eV (51%) in RPBE. These checks, and any counts of repeated searches, are from calculations in our DFT code, another code. On our DFT code's structures for 81 cases, VASP's barriers and energies differed from that code's by a mean 0.016 eV in r²SCAN+rVV10 (1.4% of their mean size), by 0.009 eV or less in HSE06-D3(BJ) and RPBE (under 1%), and by 0.031 eV in rev-vdW-DF2 (3%). In the 38 quickest of 64 cases that were repeated whole, r²SCAN+rVV10's values differed by a median 0.013 eV (1%). But three of those searches ended with another path or site, and had values up to fourfold, or 1.5 eV, apart. RPBE has no dispersion term, so can put a state that dispersion binds, as it does a large adsorbed molecule, far too high. The methods' agreement is therefore also counted without it."], "members": [{"member": "Me", "r²SCAN+rVV10": -0.3, "HSE06-D3(BJ)": -0.12, "rev-vdW-DF2": -0.23, "RPBE": -0.19}, {"member": "OiPr", "note": "Its own record lists a doubt. Its radical was aimed by rule, with no wider search.", "r²SCAN+rVV10": -0.65, "HSE06-D3(BJ)": -0.48, "rev-vdW-DF2": -0.63, "RPBE": -0.66}], "agreement": {"margin": 0.03, "all methods but RPBE": {"on_each_member's_sign": {"agree": 2, "disagree": 0}, "on_each_pair's_order": {"agree": 1, "disagree": 0}}, "all methods": {"on_each_member's_sign": {"agree": 2, "disagree": 0}, "on_each_pair's_order": {"agree": 1, "disagree": 0}}, "HSE06-D3(BJ) against r²SCAN+rVV10": {"on_each_member's_sign": {"agree": 2, "disagree": 0}, "on_each_pair's_order": {"agree": 1, "disagree": 0}, "mean_difference": 0.175, "mean_absolute_difference_as_percent_of_the_mean_size": 36.8, "mean_absolute_difference_in_changes_between_members_as_percent_of_their_mean_size": 2.9}, "rev-vdW-DF2 against r²SCAN+rVV10": {"on_each_member's_sign": {"agree": 2, "disagree": 0}, "on_each_pair's_order": {"agree": 1, "disagree": 0}, "mean_difference": 0.045, "mean_absolute_difference_as_percent_of_the_mean_size": 9.5, "mean_absolute_difference_in_changes_between_members_as_percent_of_their_mean_size": 14.3}, "RPBE against r²SCAN+rVV10": {"on_each_member's_sign": {"agree": 2, "disagree": 0}, "on_each_pair's_order": {"agree": 1, "disagree": 0}, "mean_difference": 0.05, "mean_absolute_difference_as_percent_of_the_mean_size": 12.6, "mean_absolute_difference_in_changes_between_members_as_percent_of_their_mean_size": 34.3}}}]}